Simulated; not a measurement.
{"series": "Capture at the (+1/0) level of interstitial N, in several hosts", "what_changes": "the host", "about": "These values are gathered from the members' own records, and the series may have further members that aren't given here. A pair of members is compared in the methods that have both. The methods disagree on it if two put it in opposite orders, each by more than any stated margin, and it's otherwise too close to tell if one is within that margin. Signs are counted likewise. A percentage is null where the mean size is within the margin. Agreement between methods doesn't show that they're right.", "quantities": [{"quantity": "the level above the valence band, in eV", "methods_and_checks": ["DFT, in supercells of 120 to 224 sites, with the screened hybrid HSE06, r²SCAN with 1/ε∞ of exact exchange (DD-r²SCAN), the middle-range hybrid HISS and plain r²SCAN. Each has its own band edges and its own curves, along the line between the two charges' minima. A small v is a vacancy. HSE06's levels passed their lab check, missing 55 measured ones, mostly in Si, Ge and GaN, by 0.13 eV on average (10% of the gap), while HISS's and r²SCAN's failed it. HSE06's differences within a host missed by 0.14 eV, nearly their own mean size, its only three in oxides were about 0.4 eV too shallow, and no gate oxide or silicon nitride was checked."], "members": [{"member": "N_i in silicon", "note": "Its own record has further notes.", "HSE06": 0.5, "DD-r²SCAN": 0.42, "HISS": 0.67}, {"member": "N_i in zinc-blende GaAs", "note": "Its own record has further notes. It's outside the gap in DD-r²SCAN and r²SCAN.", "HSE06": 0.01, "DD-r²SCAN": -0.01, "HISS": 0.03}, {"member": "N_i in 3C-SiC", "note": "Its own record has further notes.", "HSE06": 1.11, "DD-r²SCAN": 1.14, "HISS": 1.28, "r²SCAN": 0.71}, {"member": "N_i in wurtzite ZnO", "HSE06": 2.01, "DD-r²SCAN": 2.46, "HISS": 2.45, "r²SCAN": 1.14}, {"member": "N_i in bixbyite In₂O₃", "HSE06": 2.21, "DD-r²SCAN": 2.75, "HISS": 2.72, "r²SCAN": 1.53}, {"member": "N_i in crystalline InGaZnO₄, with Ga and Zn ordered in rows", "note": "+1 is never the stable charge. Its own record has further notes.", "HSE06": 1.84, "DD-r²SCAN": 2.44, "HISS": 2.36, "r²SCAN": 0.94}, {"member": "N_i in 4H-SiC", "DD-r²SCAN": 0.99, "HISS": 1.12, "r²SCAN": 0.58}, {"member": "N_i in wurtzite GaN", "HSE06": 2.0, "DD-r²SCAN": 2.28, "HISS": 2.39, "r²SCAN": 1.49}, {"member": "N_i in β-Ga₂O₃", "note": "Its own record has further notes.", "HSE06": 2.13, "DD-r²SCAN": 2.85, "HISS": 2.69, "r²SCAN": 1.33}, {"member": "N_i in diamond", "note": "Its own record has further notes.", "HSE06": 0.73, "DD-r²SCAN": 0.73, "HISS": 0.92, "r²SCAN": 0.24}, {"member": "N_i in wurtzite AlN", "HSE06": 2.22, "DD-r²SCAN": 2.77, "HISS": 2.67, "r²SCAN": 1.7}, {"member": "N_i in Hf₀.₅Zr₀.₅O₂ in hafnia's polar orthorhombic form, with Hf and Zr in alternate (001) planes", "note": "Its own record has further notes.", "HSE06": 2.26, "DD-r²SCAN": 2.41, "HISS": 2.74, "r²SCAN": 1.34}, {"member": "N_i in β-Si₃N₄", "HSE06": 1.17, "DD-r²SCAN": 1.6, "HISS": 1.56, "r²SCAN": 0.58}, {"member": "N_i in cubic BN", "HSE06": 1.76, "DD-r²SCAN": 2.3, "r²SCAN": 1.32}, {"member": "N_i in α-quartz SiO₂", "note": "Its own record has further notes.", "HSE06": 2.31, "DD-r²SCAN": 3.75, "HISS": 2.87, "r²SCAN": 1.44}, {"member": "N_i in α-Al₂O₃", "note": "Its own record has further notes.", "HSE06": 2.34, "r²SCAN": 1.64}]}, {"quantity": "the mean of the two charges' relaxation energies, in eV", "methods_and_checks": ["DFT, in supercells of 120 to 224 sites, with the screened hybrid HSE06, r²SCAN with 1/ε∞ of exact exchange (DD-r²SCAN), the middle-range hybrid HISS and plain r²SCAN. Each has its own band edges and its own curves, along the line between the two charges' minima. A small v is a vacancy. These missed their lab check: 20 in HSE06, mostly in GaN, were too large by 0.17 eV on average (53% of their mean), as an offset and not a factor, though changes within a host were good to 28%."], "members": [{"member": "N_i in silicon", "note": "Its own record has further notes."}, {"member": "N_i in zinc-blende GaAs", "note": "Its own record has further notes."}, {"member": "N_i in 3C-SiC", "note": "Its own record has further notes."}, {"member": "N_i in wurtzite ZnO", "note": "HSE06's, DD-r²SCAN's and r²SCAN's rest on an extended curve.", "HSE06": 1.16, "DD-r²SCAN": 1.23, "HISS": 1.31, "r²SCAN": 0.92}, {"member": "N_i in bixbyite In₂O₃", "note": "HSE06's, DD-r²SCAN's and r²SCAN's rest on an extended curve.", "HSE06": 1.2, "DD-r²SCAN": 1.29, "HISS": 1.36, "r²SCAN": 1.03}, {"member": "N_i in crystalline InGaZnO₄, with Ga and Zn ordered in rows", "note": "+1 is never the stable charge. Its own record has further notes.", "HSE06": 1.34, "DD-r²SCAN": 1.45, "HISS": 1.53, "r²SCAN": 1.12}, {"member": "N_i in 4H-SiC", "HISS": 0.52}, {"member": "N_i in wurtzite GaN", "HSE06": 0.95, "DD-r²SCAN": 0.97, "HISS": 0.99, "r²SCAN": 0.88}, {"member": "N_i in β-Ga₂O₃", "note": "Its own record has further notes.", "HSE06": 1.43, "DD-r²SCAN": 1.53, "HISS": 1.58, "r²SCAN": 1.23}, {"member": "N_i in diamond", "note": "Its own record has further notes."}, {"member": "N_i in wurtzite AlN", "HSE06": 1.27, "DD-r²SCAN": 1.33, "HISS": 1.36, "r²SCAN": 1.2}, {"member": "N_i in Hf₀.₅Zr₀.₅O₂ in hafnia's polar orthorhombic form, with Hf and Zr in alternate (001) planes", "note": "Its own record has further notes. HSE06's, DD-r²SCAN's and r²SCAN's rest on an extended curve.", "HSE06": 2.88, "DD-r²SCAN": 3.01, "HISS": 2.93, "r²SCAN": 2.49}, {"member": "N_i in β-Si₃N₄", "HSE06": 1.07, "DD-r²SCAN": 1.12, "r²SCAN": 0.94}, {"member": "N_i in cubic BN", "HSE06": 0.68, "DD-r²SCAN": 0.67, "HISS": 0.69, "r²SCAN": 0.64}, {"member": "N_i in α-quartz SiO₂", "note": "Its own record has further notes.", "HSE06": 1.58, "DD-r²SCAN": 1.77, "HISS": 1.71, "r²SCAN": 1.38}, {"member": "N_i in α-Al₂O₃", "note": "Its own record has further notes.", "HSE06": 1.66}]}, {"quantity": "the classical barrier to capturing an electron, in eV, where the level is in the gap and the curves give one under 2.5", "methods_and_checks": ["DFT, in supercells of 120 to 224 sites, with the screened hybrid HSE06, r²SCAN with 1/ε∞ of exact exchange (DD-r²SCAN), the middle-range hybrid HISS and plain r²SCAN. Each has its own band edges and its own curves, along the line between the two charges' minima. A small v is a vacancy. These missed their lab check: half of 16 in HSE06 were 0.12 to 2.3 eV where the measured activation energy is under 0.09, so a high one doesn't show that the real capture is slow."], "members": [{"member": "N_i in silicon", "note": "Its own record has further notes. HSE06's is not found, as the level stops moving."}, {"member": "N_i in zinc-blende GaAs", "note": "Its own record has further notes."}, {"member": "N_i in 3C-SiC", "note": "Its own record has further notes."}, {"member": "N_i in wurtzite ZnO", "note": "DD-r²SCAN's and r²SCAN's rest on an extended curve.", "HSE06": 0.09, "DD-r²SCAN": 0.03, "HISS": 0.02}, {"member": "N_i in bixbyite In₂O₃", "note": "r²SCAN's rests on an extended curve."}, {"member": "N_i in crystalline InGaZnO₄, with Ga and Zn ordered in rows", "note": "+1 is never the stable charge. Its own record has further notes. DD-r²SCAN's rests on an extended curve.", "HSE06": 0.01, "DD-r²SCAN": 0.0, "HISS": 0.0, "r²SCAN": 0.03}, {"member": "N_i in 4H-SiC", "note": "DD-r²SCAN's and HISS's rest on an extended curve."}, {"member": "N_i in wurtzite GaN", "note": "HSE06's and r²SCAN's rest on an extended curve.", "HSE06": 0.04, "r²SCAN": 0.0}, {"member": "N_i in β-Ga₂O₃", "note": "Its own record has further notes. r²SCAN's rests on an extended curve.", "HSE06": 0.05, "r²SCAN": 0.02}, {"member": "N_i in diamond", "note": "Its own record has further notes. HSE06's is over 2.5."}, {"member": "N_i in wurtzite AlN", "note": "HSE06's and r²SCAN's rest on an extended curve."}, {"member": "N_i in Hf₀.₅Zr₀.₅O₂ in hafnia's polar orthorhombic form, with Hf and Zr in alternate (001) planes", "note": "Its own record has further notes. HSE06's, DD-r²SCAN's, HISS's and r²SCAN's rest on an extended curve.", "HSE06": 0.05, "DD-r²SCAN": 0.01, "r²SCAN": 0.03}, {"member": "N_i in β-Si₃N₄", "note": "HSE06's is over 2.5."}, {"member": "N_i in cubic BN", "note": "HSE06's is over 2.5."}, {"member": "N_i in α-quartz SiO₂", "note": "Its own record has further notes. HSE06's is over 2.5. r²SCAN's rests on an extended curve."}, {"member": "N_i in α-Al₂O₃", "note": "Its own record has further notes. HSE06's is not found, as the level stops moving."}]}, {"quantity": "the classical barrier to capturing a hole, in eV, where the level is in the gap and the curves give one under 2.5", "methods_and_checks": ["DFT, in supercells of 120 to 224 sites, with the screened hybrid HSE06, r²SCAN with 1/ε∞ of exact exchange (DD-r²SCAN), the middle-range hybrid HISS and plain r²SCAN. Each has its own band edges and its own curves, along the line between the two charges' minima. A small v is a vacancy. These missed their lab check: half of 16 in HSE06 were 0.12 to 2.3 eV where the measured activation energy is under 0.09, so a high one doesn't show that the real capture is slow."], "members": [{"member": "N_i in silicon", "note": "Its own record has further notes.", "r²SCAN": 0.03}, {"member": "N_i in zinc-blende GaAs", "note": "Its own record has further notes.", "HSE06": 0.02, "HISS": 0.02}, {"member": "N_i in 3C-SiC", "note": "Its own record has further notes."}, {"member": "N_i in wurtzite ZnO", "note": "r²SCAN's rests on an extended curve.", "r²SCAN": 0.02}, {"member": "N_i in bixbyite In₂O₃"}, {"member": "N_i in crystalline InGaZnO₄, with Ga and Zn ordered in rows", "note": "+1 is never the stable charge. Its own record has further notes. DD-r²SCAN's rests on an extended curve.", "HSE06": 0.09, "r²SCAN": 0.0}, {"member": "N_i in 4H-SiC", "r²SCAN": 0.03}, {"member": "N_i in wurtzite GaN", "note": "HSE06's, DD-r²SCAN's and r²SCAN's rest on an extended curve."}, {"member": "N_i in β-Ga₂O₃", "note": "Its own record has further notes. r²SCAN's rests on an extended curve.", "r²SCAN": 0.01}, {"member": "N_i in diamond", "note": "Its own record has further notes. HSE06's is not found, as the level stops moving."}, {"member": "N_i in wurtzite AlN", "r²SCAN": 0.07}, {"member": "N_i in Hf₀.₅Zr₀.₅O₂ in hafnia's polar orthorhombic form, with Hf and Zr in alternate (001) planes", "note": "Its own record has further notes.", "r²SCAN": 0.0}, {"member": "N_i in β-Si₃N₄", "HSE06": 0.01, "HISS": 0.04, "r²SCAN": 0.03}, {"member": "N_i in cubic BN"}, {"member": "N_i in α-quartz SiO₂", "note": "Its own record has further notes.", "r²SCAN": 0.01}, {"member": "N_i in α-Al₂O₃", "note": "Its own record has further notes.", "r²SCAN": 0.05}]}]}